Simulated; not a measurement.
{"formula": "Rb2Pb(SeO4)2", "space_group": "R-3m", "property": "elastic stiffness", "method": {"name": "r²SCAN, from the stresses under strains of about 1% with the atoms relaxed, at 0 K", "program": "dft", "known_error": "In our tests of r²SCAN on semiconductors and insulators without moments, the bulk modulus was typically 6% from the measured one (167 crystals), and the shear modulus 4%, mostly too high (57)."}, "notes": ["The constants are the independent ones, in Voigt's notation, with x along a and y in the plane of a and b.", "The first three moduli are a polycrystal's, as Hill's means of Reuss's and Voigt's bounds, and they give the sound speeds and the Debye temperature. The hydrostatic bulk modulus is a single crystal's, in the limit of zero pressure. The minimum conductivity is Cahill's estimate of what vibrations alone would carry in the same solid fully disordered, at high temperature, and isn't the crystal's.", "An elastically stable crystal can still have unstable vibrations.", "The values leave out spin–orbit coupling.", "The remaining notes are on the crystal's structure and ground state.", "The gap in r²SCAN is typically 20 to 30% too narrow, by our tests.", "With spin–orbit coupling a gap in r²SCAN is usually too narrow, so it needn't be nearer the real one than the gap without."], "structure": {"cell": {"a": 5.783, "c": 21.987}, "sites": [["Rb", "6c", 0, 0, 0.1988], ["Pb", "3a", 0, 0, 0], ["Se", "6c", 0, 0, 0.3975], ["O", "6c", 0, 0, 0.3232], ["O", "18h", 0.1556, 0.8444, 0.5771]], "relaxed_in": "r²SCAN", "starting_structure": "a calculated one from the Materials Cloud three-dimensional crystals database, as copied in the data set Massive Atomic Diversity"}, "values": {"bulk_modulus_GPa": 42.4, "shear_modulus_GPa": 19.9, "young_modulus_GPa": 51.7, "poisson_ratio": 0.3, "elastically_stable": true, "elastic_constants_GPa": {"C11": 68.7, "C12": 33.8, "C13": 25.6, "C33": 74.1, "C44": 20.9, "C14": -2.9}, "density_g_per_cm3": 5.2, "hydrostatic_bulk_modulus_GPa": 42.4, "bulk_modulus_bounds_GPa": [42.4, 42.4], "shear_modulus_bounds_GPa": [19.6, 20.3], "universal_anisotropy_index": 0.19, "bulk_over_shear_modulus": 2.13, "young_moduli_along_x_y_z_GPa": [48.6, 48.6, 61.3], "linear_compressibilities_along_x_y_z_per_TPa": [7.72, 7.72, 8.16], "longitudinal_sound_speed_km_per_s": 3.64, "transverse_sound_speed_km_per_s": 1.96, "mean_sound_speed_km_per_s": 2.19, "debye_temperature_K": 257, "minimum_lattice_thermal_conductivity_W_per_m_K": 0.65}, "ground_state": {"method": "r²SCAN", "program": "dft", "energy_above_hull_meV_per_atom": 0, "magnetic_order": "none"}, "run_times": {"this_property": ["r²SCAN relaxation in a fixed cell for the elastic constants, 4 runs (13 atoms, 108 k-points): from 13 s (5 steps) to 22 s (6 steps) on 16 vCPUs (AMD EPYC), summing to 66 s.", "r²SCAN relaxation in a fixed cell for the elastic constants (13 atoms, 108 k-points, 1 step): 11 s on 4 vCPUs (AMD EPYC).", "Together these used 18 vCPU-minutes."]}}